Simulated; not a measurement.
{"material": "amorphous SiO₂/largely crystalline HfO₂ with an oxide layer of 75% Ti and 25% Ge", "family": "dipole layers between amorphous silica and largely crystalline hafnia", "design": {"dopant": "Ti", "codopant": "Ge", "share": 25}, "added_cations_1e14_per_cm2": {"Ge": 1.81, "Ti": 5.44}, "method": "Learned potentials made this structure. NEP89 quenched the two films, and PET-MAD relaxed them, and then, with every mass set to 25 u, melted the middle of the stack at 5000 K, held it at 3200 K for 4.5 ps, cooled it to 1400 K in 9 ps and then to 100 K, and relaxed it. r²SCAN at 500 eV (PAW, Γ point, dipole correction) then relaxed it for up to 12 steps, towards 0.12 eV/Å. Atoms tagged 0 stayed where the potentials put them, and those tagged 2 moved as one body. The undoped stacks' and crystalline oxides' values were calculated beforehand in the DFT code, with the same PAW files. A threshold shift is the vacuum step of a blank, which is the same stack with a layer of HfO₂, less this stack's.", "check_against_measurements": "This method missed its check: for six elements, differences between mean shifts were 0.32 V off, where 0.25 was allowed and predicting no change gives 0.44. That supports a large change's direction, and not its size. The other quantities are unchecked. No measured shift was compared for Ge. Measured with Ti alone, in other stacks: about +0.25 V for 1 nm of its oxide (Maeng et al., Applied Physics Letters 96, 082905, 2010).", "limits": "There is no silicon channel, gate metal or fixed charge, and the layer was put at the interface by hand. The potentials have no explicit long-range electrostatics. PET-MAD's energies favour large dipoles more than r²SCAN's do, so it probably exaggerates differences between layers. The slab's free faces can set its gap. The melt's height is fixed by an assumed volume for each oxide, which the added thickness mostly repeats.", "note": "This is one small glass. Its step scatters from glass to glass by 0.6 to 1.2 V, depending on the layer, so only the mean of many is a prediction. A state's shares are as the DFT code divides it among the atoms, and another division would give other shares.", "zero_of_the_shifts": "The blank only adds HfO₂ to HfO₂, which should shift nothing, yet its vacuum step lies 0.26 ± 0.05 V from that of the stack with no layer, for an unknown cause. So the zero of these shifts is unsure by about that much, and those from the blank were mostly more negative than the measured ones. This layer's mean shift is negative from the blank and positive from the stack with no layer, so the calculation doesn't show which way it moves a threshold.", "threshold_shift_of_all_cells_V": {"mean": -0.078, "standard_error": 0.054, "cells": 124, "mean_from_the_stack_with_no_layer": 0.187}, "r2SCAN": {"vacuum_step_hafnia_less_silica_eV": -1.589, "slab_gap_eV": 3.55, "highest_filled_state_shares": {"Si": 0.0, "O": 0.94, "Hf": 0.04, "Ti": 0.02, "Ge": 0.0}, "lowest_empty_state_shares": {"Si": 0.0, "O": 0.18, "Hf": 0.02, "Ti": 0.8, "Ge": 0.0}, "threshold_shift_V": -0.503, "largest_force_left_eV_per_angstrom": 0.041, "dopants": {"Ge": {"effective_coordination_number": 3.98, "oxygen_bond_angstrom": 1.756, "share_of_its_oxygens_on_Si": 0.25, "share_of_its_oxygens_on_Hf": 0.75}, "Ti": {"effective_coordination_number": 4.28, "oxygen_bond_angstrom": 1.861, "share_of_its_oxygens_on_Si": 0.25, "share_of_its_oxygens_on_Hf": 0.55}}, "Si_O_Si_bridges": 42, "oxygens_on_one_Si": 12, "O_O_bonds": 0}, "structure_from_the_learned_potentials": {"cell_angstrom": [10.5, 10.5, 29.0], "elements": "Si O Si Si Si O O O O Si O O Si O O O O O Si O O Si O O Si Si O Si O Si O O O O Si O O Si O Si O O O Si Si O Si Si Si O Si O O O Si O O O O O O O O Si O O O O O Si O O O Hf Hf Hf Hf Hf Hf O Hf O Hf O O O O O Hf Hf O O O O Hf O O O Hf O O O O O Hf O O O O Hf Hf Hf Hf O O O O O O O O Hf O Hf O O O Hf O O O O Hf O O O O Hf O Hf O O Hf O Ti O Ti Ti O O O Ti O O O O Ti O Ge O O Ti Ge O O O O O", "tags": "111101100011101111100011001001100010010001111001001111000110010000110111121221211111212122211222211112121211212212112211112112211122112222221222111111111111111111111111", "positions_angstrom": [[8.94, 9.291, 11.762], [8.187, 0.249, 11.808], [5.49, 7.701, 19.133], [2.215, 7.206, 9.5], [8.864, 7.868, 6.398], [0.674, 1.656, 12.523], [1.295, 5.975, 10.066], [5.533, 2.681, 6.736], [7.373, 4.471, 6.096], [2.384, 2.802, 8.951], [2.325, 9.298, 13.083], [9.115, 4.151, 10.516], [4.496, 5.722, 11.696], [10.433, 10.126, 8.626], [4.254, 9.709, 10.256], [8.666, 1.409, 9.703], [8.784, 8.415, 10.396], [3.463, 1.758, 9.692], [7.754, 7.626, 9.424], [9.747, 3.645, 5.447], [7.304, 3.575, 8.54], [9.928, 2.061, 5.827], [7.266, 2.779, 11.564], [0.028, 9.487, 11.915], [4.35, 5.27, 8.856], [6.373, 3.944, 7.246], [2.184, 8.297, 10.695], [0.784, 9.171, 7.614], [3.167, 4.187, 8.736], [1.347, 5.75, 11.689], [0.702, 4.372, 12.206], [6.188, 0.344, 5.717], [8.029, 0.079, 7.562], [1.421, 7.861, 8.3], [1.457, 2.908, 11.897], [2.064, 2.247, 7.488], [4.922, 0.519, 8.07], [8.425, 3.835, 11.971], [10.311, 8.581, 6.477], [8.949, 4.845, 6.228], [3.718, 6.763, 8.935], [0.792, 7.053, 12.474], [8.25, 8.556, 13.022], [8.457, 4.63, 9.106], [4.626, 0.656, 9.624], [1.906, 10.106, 6.931], [2.13, 1.106, 6.355], [7.501, 1.358, 10.832], [5.07, 1.144, 6.569], [5.334, 5.141, 7.587], [5.294, 8.701, 10.994], [4.831, 7.298, 11.655], [6.047, 1.032, 10.284], [7.749, 6.016, 9.587], [7.746, 10.481, 5.956], [3.649, 1.097, 5.771], [9.071, 6.394, 5.723], [5.022, 5.021, 10.328], [5.094, 5.038, 13.038], [9.815, 1.931, 7.456], [0.899, 1.515, 5.356], [6.426, 2.433, 17.025], [9.45, 4.824, 7.785], [9.256, 0.728, 8.395], [8.181, 7.773, 7.883], [7.981, 8.925, 5.517], [2.927, 5.622, 11.96], [0.938, 8.708, 15.544], [8.751, 1.072, 5.239], [1.338, 8.552, 12.058], [6.326, 8.267, 9.802], [1.374, 2.899, 10.226], [3.352, 1.346, 17.996], [7.037, 9.092, 23.331], [5.714, 4.222, 17.022], [8.787, 6.508, 22.232], [5.285, 1.256, 22.23], [1.241, 4.976, 16.472], [5.285, 6.505, 22.234], [7.37, 4.543, 15.453], [7.391, 4.554, 19.778], [9.165, 10.488, 14.604], [1.769, 1.701, 16.821], [3.685, 4.838, 17.621], [1.784, 10.387, 23.701], [8.739, 0.344, 19.792], [0.04, 5.099, 21.753], [1.919, 6.277, 19.965], [0.036, 9.094, 23.332], [1.785, 6.506, 22.237], [0.033, 10.348, 21.748], [5.941, 10.401, 17.723], [1.703, 0.895, 20.132], [3.534, 10.343, 21.746], [0.036, 3.842, 23.334], [7.037, 2.369, 21.942], [1.784, 2.692, 23.758], [5.234, 6.382, 20.078], [6.52, 5.871, 14.16], [7.301, 5.483, 17.966], [0.31, 0.314, 17.587], [8.787, 7.943, 23.759], [9.675, 2.571, 15.52], [5.285, 10.384, 23.703], [6.767, 10.277, 19.489], [0.037, 7.625, 21.942], [9.169, 2.991, 13.169], [5.521, 3.878, 19.236], [8.784, 10.385, 23.707], [3.552, 0.124, 19.562], [8.787, 1.257, 22.232], [3.536, 9.092, 23.33], [0.262, 4.35, 19.575], [1.786, 7.946, 23.761], [10.377, 5.719, 18.087], [6.356, 7.763, 14.503], [7.038, 10.342, 21.746], [3.535, 7.618, 21.945], [8.674, 6.183, 20.121], [8.989, 3.44, 19.738], [3.378, 0.52, 15.633], [5.336, 0.993, 16.194], [0.035, 2.376, 21.939], [8.729, 7.03, 18.209], [1.993, 6.848, 17.232], [7.037, 7.619, 21.943], [8.783, 5.134, 23.704], [3.682, 4.721, 19.611], [7.086, 8.154, 18.986], [6.348, 0.103, 14.745], [5.286, 2.692, 23.756], [3.532, 5.091, 21.75], [0.138, 10.235, 19.536], [2.084, 3.678, 19.998], [7.033, 5.093, 21.748], [3.535, 2.369, 21.943], [5.284, 5.134, 23.706], [3.534, 3.841, 23.334], [8.787, 2.693, 23.76], [1.783, 1.258, 22.228], [5.32, 1.067, 20.141], [5.286, 7.944, 23.757], [7.036, 3.84, 23.332], [1.786, 5.135, 23.713], [3.778, 6.798, 16.304], [0.896, 3.37, 17.752], [10.073, 9.726, 16.048], [3.348, 3.866, 14.366], [2.221, 9.09, 19.097], [4.994, 9.055, 19.88], [0.987, 0.676, 15.146], [2.425, 9.597, 14.864], [5.818, 9.54, 12.263], [10.369, 8.213, 19.094], [8.022, 5.115, 12.899], [8.983, 8.472, 16.822], [10.132, 1.425, 14.082], [2.733, 5.537, 15.087], [6.752, 9.257, 13.727], [5.23, 5.78, 15.72], [2.866, 3.042, 12.746], [9.007, 4.056, 14.782], [1.504, 7.517, 18.78], [1.962, 3.224, 15.451], [4.639, 3.107, 15.365], [4.694, 7.463, 17.779], [3.615, 8.29, 15.368], [10.196, 5.284, 15.297]]}, "structure_after_r2SCAN": {"cell_angstrom": [10.5, 10.5, 29.0], "elements": "Si O Si Si Si O O O O Si O O Si O O O O O Si O O Si O O Si Si O Si O Si O O O O Si O O Si O Si O O O Si Si O Si Si Si O Si O O O Si O O O O O O O O Si O O O O O Si O O O Hf Hf Hf Hf Hf Hf O Hf O Hf O O O O O Hf Hf O O O O Hf O O O Hf O O O O O Hf O O O O Hf Hf Hf Hf O O O O O O O O Hf O Hf O O O Hf O O O O Hf O O O O Hf O Hf O O Hf O Ti O Ti Ti O O O Ti O O O O Ti O Ge O O Ti Ge O O O O O", "tags": "111101100011101111100011001001100010010001111001001111000110010000110111121221211111212122211222211112121211212212112211112112211122112222221222111111111111111111111111", "positions_angstrom": [[9.053, 9.216, 11.71], [8.244, 0.139, 11.754], [5.884, 7.369, 19.035], [2.219, 7.187, 9.484], [8.864, 7.868, 6.398], [0.98, 1.554, 12.521], [1.34, 5.944, 10.089], [5.533, 2.681, 6.736], [7.373, 4.471, 6.096], [2.384, 2.802, 8.951], [2.505, 9.206, 13.009], [9.205, 4.048, 10.452], [4.607, 5.693, 11.678], [10.433, 10.126, 8.626], [4.324, 9.693, 10.28], [8.681, 1.397, 9.707], [8.964, 8.345, 10.341], [3.477, 1.748, 9.694], [7.845, 7.597, 9.437], [9.747, 3.645, 5.447], [7.304, 3.575, 8.54], [9.928, 2.061, 5.827], [7.353, 2.702, 11.606], [0.129, 9.463, 11.947], [4.35, 5.27, 8.856], [6.373, 3.944, 7.246], [2.222, 8.292, 10.655], [0.784, 9.171, 7.614], [3.167, 4.187, 8.736], [1.46, 5.705, 11.708], [0.867, 4.305, 12.244], [6.188, 0.344, 5.717], [8.029, 0.079, 7.562], [1.421, 7.861, 8.3], [1.647, 2.862, 11.877], [2.064, 2.247, 7.488], [4.922, 0.519, 8.07], [8.6, 3.683, 11.923], [10.311, 8.581, 6.477], [8.949, 4.845, 6.228], [3.718, 6.763, 8.935], [0.902, 7.013, 12.487], [8.354, 8.41, 12.913], [8.482, 4.597, 9.104], [4.647, 0.647, 9.631], [1.906, 10.106, 6.931], [2.13, 1.106, 6.355], [7.533, 1.29, 10.843], [5.07, 1.144, 6.569], [5.334, 5.141, 7.587], [5.373, 8.692, 11.018], [4.925, 7.267, 11.636], [6.069, 1.022, 10.296], [7.818, 5.99, 9.631], [7.746, 10.481, 5.956], [3.649, 1.097, 5.771], [9.071, 6.394, 5.723], [5.079, 5.003, 10.288], [5.291, 4.967, 12.957], [9.815, 1.931, 7.456], [0.899, 1.515, 5.356], [6.781, 2.161, 16.933], [9.45, 4.824, 7.785], [9.256, 0.728, 8.395], [8.181, 7.773, 7.883], [7.981, 8.925, 5.517], [3.043, 5.61, 11.951], [1.244, 8.458, 15.466], [8.751, 1.072, 5.239], [1.432, 8.507, 12.044], [6.459, 8.295, 9.865], [1.394, 2.886, 10.227], [3.794, 1.041, 17.848], [7.479, 8.71, 23.211], [6.085, 3.953, 16.916], [9.229, 6.126, 22.112], [5.726, 0.874, 22.109], [1.564, 4.696, 16.354], [5.727, 6.124, 22.113], [7.666, 4.319, 15.34], [7.797, 4.213, 19.648], [9.454, 10.248, 14.558], [2.137, 1.428, 16.71], [4.047, 4.534, 17.53], [2.226, 10.005, 23.58], [9.172, 0.002, 19.706], [0.482, 4.717, 21.633], [2.329, 5.941, 19.849], [0.478, 8.713, 23.212], [2.227, 6.124, 22.116], [0.474, 9.967, 21.628], [6.248, 10.087, 17.681], [2.161, 0.544, 20.011], [3.976, 9.962, 21.625], [0.478, 3.46, 23.214], [7.479, 1.987, 21.822], [2.225, 2.311, 23.637], [5.658, 6.033, 19.953], [6.774, 5.691, 14.079], [7.711, 5.167, 17.851], [0.698, 0.048, 17.513], [9.229, 7.562, 23.639], [9.97, 2.38, 15.405], [5.727, 10.003, 23.582], [7.199, 9.923, 19.388], [0.479, 7.243, 21.822], [9.376, 2.78, 13.054], [5.922, 3.552, 19.127], [9.226, 10.003, 23.586], [4.003, -0.218, 19.423], [9.229, 0.875, 22.111], [3.978, 8.71, 23.21], [0.656, 4.031, 19.464], [2.227, 7.564, 23.64], [10.774, 5.412, 17.974], [6.584, 7.564, 14.472], [7.48, 9.96, 21.626], [3.977, 7.236, 21.824], [9.111, 5.826, 20.0], [9.393, 3.1, 19.614], [3.656, 0.284, 15.515], [5.601, 0.752, 16.217], [0.477, 1.995, 21.819], [9.126, 6.711, 18.109], [2.346, 6.565, 17.112], [7.479, 7.237, 21.822], [9.225, 4.753, 23.583], [4.071, 4.355, 19.5], [7.483, 7.813, 18.881], [6.622, -0.098, 14.764], [5.728, 2.311, 23.636], [3.974, 4.71, 21.63], [0.577, 9.903, 19.431], [2.463, 3.332, 19.895], [7.475, 4.711, 21.628], [3.977, 1.988, 21.822], [5.726, 4.752, 23.586], [3.976, 3.459, 23.213], [9.229, 2.311, 23.639], [2.225, 0.876, 22.108], [5.756, 0.719, 20.038], [5.728, 7.562, 23.636], [7.478, 3.459, 23.211], [2.227, 4.754, 23.592], [4.11, 6.563, 16.208], [1.27, 3.08, 17.642], [10.392, 9.495, 15.978], [3.682, 3.649, 14.283], [2.643, 8.764, 18.962], [5.421, 8.707, 19.821], [1.262, 0.452, 15.081], [2.716, 9.356, 14.787], [5.876, 9.483, 12.328], [10.778, 7.886, 19.01], [8.29, 4.981, 12.853], [9.346, 8.232, 16.796], [10.402, 1.212, 14.015], [3.065, 5.289, 15.01], [6.899, 9.08, 13.698], [5.542, 5.512, 15.642], [3.112, 2.999, 12.609], [9.3, 3.869, 14.66], [1.903, 7.197, 18.683], [2.293, 2.962, 15.332], [4.972, 2.852, 15.267], [5.057, 7.189, 17.686], [3.92, 8.036, 15.239], [10.522, 5.062, 15.194]]}, "run_times": ["melt and quench of 2 cells with the learned potential PET-MAD, 64 runs (168 atoms): 2,078 to 5,121 s each on 4 vCPUs (AMD EPYC, Intel Xeon).", "r²SCAN relaxation, 128 runs (168 atoms): 101 to 669 s each on 16 vCPUs (AMD EPYC, Intel Xeon).", "HSE06 single point, 4 runs (168 atoms): 376 to 597 s each on 16 vCPUs (AMD EPYC)."]}